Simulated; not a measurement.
{"formula": "BiTeSe", "space_group": "C2/m", "property": "refractive index and optical absorption", "method": {"name": "r²SCAN+rVV10 by independent particles, moved to HSE06's gap, without excitons, local fields, phonons or spin–orbit coupling", "program": "dft", "known_error": "In our test on PbTe, whose gap spin–orbit coupling nearly closes, this method falsely made it a solar cell of 28% efficiency."}, "notes": ["Local fields would lower the index and the absorption most for light polarised perpendicular to its layers. In our tests on four layered semiconductors, that index less the one within the layers was 0.2 to 0.6 too high, so a large birefringence may be half the real one, and a small one many times too small or of the wrong sign. If p, d or f levels of Bi and Te form a band edge, spin–orbit coupling mixes them, which can brighten a weak or forbidden transition, though not one that parity forbids, and can shrink the spread between polarisations.", "The onsets share the error of HSE06's gap. In our tests on 56 compounds of Tl, Pb or Bi, HSE06 without spin–orbit coupling missed the measured gap by 0.5 eV on average, and was usually too wide.", "Coordinates of k are in the reciprocal axes of the conventional cell.", "The remaining notes are on the crystal's structure and ground state.", "The ground state's two gaps alone don't show whether spin–orbit coupling has inverted the bands.", "Without spin–orbit coupling, the gap in r²SCAN+rVV10 of a compound of Pb, Bi or Po can be far wider than the real one, as it is in PbTe and Bi₂Te₃.", "With spin–orbit coupling a gap in r²SCAN+rVV10 is usually too narrow, unless the bands are inverted, so it needn't be nearer the real one than the gap without."], "caution": "Some of these results are doubtful; see the notes after them.", "values": {"refractive_index_at_long_wavelengths": 4.25, "electronic_permittivity": 18.1, "refractive_index_at_589_nm": 4.86, "refractive_index_at_589_nm_by_polarisation": {"at 21° from a": 4.7, "along b": 4.83, "at 54° from c": 5.06}, "birefringence_at_long_wavelengths": 0.527, "birefringence_at_589_nm": 0.354, "abbe_number": null, "onset_of_direct_absorption_at_1_per_μm_eV": 0.75, "onset_above_band_gap_eV": 0.24, "onset_of_direct_absorption_at_10_per_μm_eV": 1.14, "direct_absorption_at_589_nm_per_μm": 20, "efficiency_of_an_ideal_solar_cell_0.5_μm_thick_by_direct_absorption_percent": 13.5}, "structure": {"cell": {"a": 11.314, "b": 4.32, "c": 9.125, "beta": 123.33}, "sites": [["Bi", "4i", 0.2113, 0, 0.1636], ["Te", "4i", 0.1356, 0, 0.5383], ["Se", "4i", 0.4224, 0, 0.111]], "relaxed_in": "r²SCAN+rVV10", "starting_structure": "a calculated one from the Alexandria database"}, "ground_state": {"method": "r²SCAN+rVV10", "program": "dft", "energy_above_hull_meV_per_atom": 43, "magnetic_order": "none"}, "notes_on_the_results": {"notes": ["Spin–orbit coupling takes much of HSE06's gap, so this spectrum, which lacks it, may be far from the real one.", "Every transition is moved up by 0.28 eV, which makes the least direct gap 0.58 eV, as in HSE06. The band gap in HSE06 is 0.52 eV, and without phonons nothing is absorbed between the two.", "The transition across r²SCAN+rVV10's least direct gap, at the zone-boundary point k = (1, 0, −0.5), is weak: its Kane energy 2|p|²/m is 0.07 eV, as a mean over polarisations. The first transition at that point whose mean Kane energy is 1 eV or more lies 0.70 eV higher.", "Some polarisation reaches 1 per μm at 0.73 eV, and at 0.90 eV all of them do, a spread of 0.17 eV. The first polarisation lies along b and the last at 18° from a, 90° apart.", "Up to 8 eV, the mean ε₂, smoothed, has peaks of 7.9 at 1.2 eV and 28 at 2.9 eV.", "Light of 589 nm lies above the direct gap, so the index there is the real part of a complex one, which we haven't tested and which can change fast with the wavelength. The mean index rises by 0.8289 from 656 to 486 nm, for an Abbe number of 4.7, which doesn't count, since the crystal absorbs at or near those wavelengths.", "Sunlight (AM1.5G) offers 66.3 mA/cm² above the band gap of 0.52 eV, of which a film 500 nm thick on a mirror, with no reflection at its front, absorbs 58.2 by direct transitions. With only the radiative loss of a perfect absorber with that gap, a film's efficiency would be 13.5%.", "Spin–orbit coupling, which is left out, leaves little or no band gap, and may move the onsets too. A solar cell's efficiency could be far from this one."]}, "run_times": {"this_property": ["HSE06 single point with band energies, 2 runs (6 atoms, 100 k-points): 25 s (bands at 5 k-points) and 27 s (bands at 7 k-points) on 16 vCPUs (AMD EPYC).", "r²SCAN+rVV10 single point with independent-particle optics, 2 runs (6 atoms, 192 k-points): 35 s (1 k-point for the optics, 9 empty bands) and 9.0 min (34 empty bands) on 4 vCPUs (AMD EPYC).", "Together these used 52 vCPU-minutes."]}}